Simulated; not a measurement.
{"formula": "Al2CS", "space_group": "P-4m2", "property": "point defect", "of": {"defect": "interstitial S"}, "method": {"name": "HSE06 supercell at one k-point, with the atoms held where r²SCAN left them after a search in PBEsol, and corrected for its size", "program": "VASP 6.6.1, with our DFT code for the band gap and the permittivities, and pydefect 0.10.1 for the correction"}, "notes": ["Charges from +4 to −2 were calculated, in a supercell of 64 atoms whose images lie 10.3 Å apart. There, at one mean-value k-point, away from Γ, VASP relaxed 26 defect structures with PBEsol, and then, with r²SCAN, the best at each charge that the defect held. A relaxation stops, often at its first step in the second functional, once it is predicted to gain under 4 meV more in the first or 8 meV in the second, and that gain is counted. One that runs out of steps may have up to 50 meV left. The size correction (after Kumagai and Oba) uses a static permittivity of 9.4 to 11.0 by axis.", "Each charge's spin was chosen at a k-point that splits degenerate levels, and in PBEsol unless another came close there, so a higher one may be the true one. Only its likeliest places were calculated, so a lower one may have been missed. Only the nearest neighbours are listed, so longer bonds may be left out."], "caution": "Some of these results are doubtful; see the notes after them.", "values": {"host_band_gap_eV": 1.19, "stable_charges": [2, 1, 0], "transition_levels": [{"charges": "+2/+1", "above_valence_band_eV": 0.49, "below_conduction_band_eV": 0.7}, {"charges": "+1/0", "above_valence_band_eV": null, "below_conduction_band_eV": null}]}, "structure": {"cell": {"a": 3.443, "c": 5.131}, "sites": [["Al", "2g", 0, 0.5, 0.1885], ["C", "1a", 0, 0, 0], ["S", "1c", 0.5, 0.5, 0.5]], "relaxed_in": "r²SCAN", "starting_structure": "a calculated one from the Open Quantum Materials Database"}, "ground_state": {"method": "r²SCAN", "program": "our DFT code", "energy_above_hull_meV_per_atom": 48, "magnetic_order": "none"}, "notes_on_the_results": {"notes": ["VASP then ran HSE06 on five of the defect's structures and on the perfect cell, with the atoms held. Those are the states that were stable in r²SCAN or might become so, and the hybrid hasn't tested any other charge. The valence-band top is the perfect cell's highest level, moved by r²SCAN's step from its k-point to the true top, and the gap of 1.2 eV is HSE06's by our DFT code.", "A carrier that is widely spread in r²SCAN isn't shown to be localised in the hybrid. In so small a cell its exchange with itself and the size correction then make its level too deep, so that isn't settled.", "As the Fermi level rises through the gap, the defect's charge goes from +2 to +1, then 0. (+2/+1) lies 0.49 eV above the valence-band top and 0.70 eV below the conduction-band bottom. (+1/0) isn't settled, and came out 0.84 eV above the valence-band top and 0.35 eV below the conduction-band bottom. No negative state was found to be stable in the gap.", "Counting from the valence-band top, the study from r²SCAN's energies, in the same gap, has (+2/+1) at 0.36 eV; (+1/0) not settled. That study's energy at a charge of +1 isn't plain r²SCAN's, whose self-interaction tends to spread a carrier. The trapped electron's energy is taken from its orbital, as calculated in the same structure without that carrier. Not all of that study's levels are settled.", "At a charge of 0, it has 1 C at 1.76 Å and 1 Al at 2.11 Å, and one Al atom has moved 0.9 Å away from it. At a charge of +1, with one unpaired electron and 69% of the atoms' spin on one C, it has 1 C at 1.71 Å, and one C atom has moved 1.1 Å away from it. At a charge of +2, it has 1 C at 1.70 Å, and one C atom has moved 1.0 Å away from it.", "With self-interaction taken out, the study in r²SCAN traps an electron 0.82 eV from the conduction-band bottom, at a charge of +1. Methods can differ by half an eV or more on such a carrier, even on one structure.", "In r²SCAN another spin lay about as low at a charge of +2. The hybrid wasn't run with that spin, so such a charge may be more stable than it seems here.", "The remaining notes are on the crystal's structure and ground state.", "The crystal lies 48 meV per atom above another structure of this formula, one from OQMD in space group I-42d.", "At its size, the gap in r²SCAN is typically 20 to 40% too narrow, by our tests, and can be under half the real one."], "on_the_method": {"known_error": "This sort of defect wasn't checked systematically, but donors' levels deeper than 0.1 eV were 0.3 eV from measured ones on average, and anion vacancies' 0.5 eV."}}, "run_times": {"this_property": ["Our DFT code, r²SCAN single point (4 atoms, 150 k-points): 5 s on 4 vCPUs (Intel Xeon).", "Our DFT code, HSE06 single point with band energies (4 atoms, 256 k-points, bands at 1 k-point): 13 s on 16 vCPUs (Intel Xeon).", "Our DFT code, r²SCAN single point with band energies (4 atoms, 432 k-points, bands at 4 k-points): 8 s on 4 vCPUs (Intel Xeon).", "Our DFT code, r²SCAN DFPT Γ-point phonons, permittivity and Born charges with their ground state (4 atoms, 256 k-points, further k-points of its own for the field's response): 20 s on 4 vCPUs (AMD EPYC).", "pydefect, finite-size charge corrections, 35 runs: 2 to 4 s each on 4 vCPUs, summing to 78 s.", "Its runs, timed or not, include those on the perfect crystal, and the semilocal search for the defect's structures."]}}